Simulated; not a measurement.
{"formula": "TlAgTe3", "space_group": "C2/c", "property": "refractive index and optical absorption", "method": {"name": "r²SCAN+rVV10 by independent particles, moved to HSE06's gap, without excitons, local fields, phonons or spin–orbit coupling", "program": "dft", "known_error": "In our tests on 54 crystals with direct gaps over 1.2 eV, it missed the refractive index measured below the gap by 3% on average, while Abbe numbers were about a quarter too high, and absorption near the edge was often only half the measured."}, "notes": ["Local fields, which are strong in a molecule or a molecular ion, would lower the index most along its bonds, and can halve the birefringence. If p, d or f levels of Tl and Te form a band edge, spin–orbit coupling mixes them, which can shrink the spread between polarisations.", "The onsets share the error of HSE06's gap. In our tests on 56 compounds of Tl, Pb or Bi, HSE06 without spin–orbit coupling missed the measured gap by 0.5 eV on average, and was usually too wide.", "Coordinates of k are in the reciprocal axes of the conventional cell.", "The remaining notes are on the crystal's structure and ground state.", "r²SCAN+rVV10 puts Cu's and Ag's filled d levels too high, so such a compound's gap is typically 0.6 to 1.1 eV too narrow, and can close.", "With spin–orbit coupling a gap in r²SCAN+rVV10 is usually too narrow, so it needn't be nearer the real one than the gap without."], "caution": "Some of these results are doubtful; see the notes after them.", "structure": {"cell": {"a": 7.169, "b": 11.3, "c": 8.055, "beta": 101.99}, "sites": [["Tl", "4e", 0, 0.1662, 0.25], ["Ag", "4e", 0, 0.4355, 0.25], ["Te", "4e", 0, 0.7703, 0.25], ["Te", "8f", 0.251, 0.434, 0.0449]], "relaxed_in": "r²SCAN+rVV10", "starting_structure": "a calculated one from the Alexandria database"}, "values": {"refractive_index_at_long_wavelengths": 4.25, "electronic_permittivity": 18.0, "refractive_index_at_589_nm": 4.42, "refractive_index_at_589_nm_by_polarisation": {"at 44° from c": 4.51, "at 32° from a": 3.75, "along b": 5.18}, "birefringence_at_long_wavelengths": 1.744, "birefringence_at_589_nm": 1.429, "abbe_number": null, "onset_of_direct_absorption_at_1_per_μm_eV": 1.27, "onset_above_band_gap_eV": 0.32, "onset_of_direct_absorption_at_10_per_μm_eV": 1.37, "direct_absorption_at_589_nm_per_μm": 54, "efficiency_of_an_ideal_solar_cell_0.5_μm_thick_by_direct_absorption_percent": 22.2}, "ground_state": {"method": "r²SCAN+rVV10", "program": "dft", "energy_above_hull_meV_per_atom": 52, "magnetic_order": "none"}, "notes_on_the_results": {"notes": ["Every transition is moved up by 0.31 eV, which makes the least direct gap 1.27 eV, as in HSE06. The band gap in HSE06 is 0.96 eV, and without phonons nothing is absorbed between the two.", "The transition across r²SCAN+rVV10's least direct gap, at a point near k = (0.47, 0.37, 0.19), is allowed: its Kane energy 2|p|²/m is 1.23 eV, as a mean over polarisations.", "Some polarisation reaches 1 per μm at 1.27 eV, and at 1.36 eV all of them do, a spread of 0.08 eV. The first polarisation lies at 43° from c and the last at 33° from a, 88° apart.", "Up to 8 eV, the mean ε₂, smoothed by 0.1 eV, has a peak of 27 at 1.9 eV.", "Light of 589 nm lies above the direct gap, so the index there is the real part of a complex one, which we haven't tested and which can change fast with the wavelength. The mean index doesn't rise from 656 nm to 486, where it is 5.02 and 3.72, so it has no Abbe number.", "Sunlight (AM1.5G) offers 50.6 mA/cm² above the band gap of 0.96 eV, of which a film 500 nm thick on a mirror, with no reflection at its front, absorbs 36.4 by direct transitions. With only the radiative loss of a perfect absorber with that gap, a film's efficiency would be 22.2%. With so indirect a gap a real film also absorbs with a phonon's help, as silicon does, and could be far more efficient.", "Spin–orbit coupling, which is left out, narrows the least direct gap by 0.10 eV, and may move the onsets by as much."]}, "run_times": {"this_property": ["HSE06 single point with band energies (10 atoms, 48 k-points, bands at 10 k-points): 33 s on 16 vCPUs (Intel Xeon).", "HSE06 single point (10 atoms, 48 k-points): 23 s on 16 vCPUs (Intel Xeon).", "r²SCAN+rVV10 single point with independent-particle optics (10 atoms, 120 k-points, 60-point k-mesh for the optics, 136 bands, k·p interpolation between the k-points): 44 s on 16 vCPUs (Intel Xeon).", "r²SCAN+rVV10 single point with independent-particle optics (10 atoms, 120 k-points, 1 k-point for the optics, 17 empty bands): 23 s on 16 vCPUs (Intel Xeon).", "Together these used 33 vCPU-minutes."]}}